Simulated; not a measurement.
{"formula": "CsI4", "space_group": "P2_1/c", "property": "surface energy and band edges", "of": {"face": "(1 0 2)", "termination": "I, with CsI at 0.12 Å beneath it as cut"}, "method": {"name": "r²SCAN+rVV10 on a slab, with HSE06 for the band edges that are marked so", "program": "dft", "known_error": "In our tests on ten faces, ionisation energies were on average 0.4 eV off in HSE06 and 0.8 in r²SCAN, and up to 1.1 and 1.7 too low (MgO), and seven faces' affinities 0.3 and 0.4 eV off on average, and up to 0.9 and 1.2; the surface energy is untested."}, "notes": ["The cut breaks 8.4 Cs–I (3.81 to 4.24 Å) bonds per nm², for the two new faces together.", "The slab is bare and stoichiometric. A learned potential (PET-OMat) chose its cut and starting positions, from which r²SCAN+rVV10 relaxed it, with its middle held. A reconstruction may have been missed.", "The remaining notes are on the crystal's structure and ground state.", "The gap of a halide in r²SCAN+rVV10 is typically 25 to 35% too narrow, by our tests.", "With spin–orbit coupling a gap in r²SCAN+rVV10 is usually too narrow, so it needn't be nearer the real one than the gap without."], "caution": "The crystal's structure or ground state is in some doubt; see the notes after the results.", "structure": {"cell": {"a": 10.138, "b": 8.904, "c": 11.125, "beta": 114.7}, "sites": [["Cs", "4e", 0.2244, 0.125, 0.3103], ["I", "4e", 0.0487, 0.6459, 0.9936], ["I", "4e", 0.172, 0.5175, 0.4547], ["I", "4e", 0.3815, 0.7097, 0.3928], ["I", "4e", 0.4409, 0.0963, 0.6833]], "relaxed_in": "r²SCAN+rVV10", "starting_structure": "a calculated one from the Materials Project", "slab": {"atoms": 100, "thickness_A": 19.0, "surface_cell": {"a": 8.9, "b": 26.9, "gamma": 90.0}}}, "values": {"surface_energy_J_per_m2": 0.14, "ionisation_energy_eV": 5.91, "electron_affinity_eV": 4.01, "ionisation_energy_hse06_eV": 6.25, "electron_affinity_hse06_eV": 3.78, "gap_at_face_eV": 1.89, "tensile_surface_stress_averaged_over_directions_N_per_m": 0.0, "outer_atoms_move_out_from_slab_middle_A": {"I": 0.2}}, "ground_state": {"method": "r²SCAN+rVV10", "program": "dft", "energy_above_hull_meV_per_atom": 0, "magnetic_order": "none"}, "notes_on_the_results": {"notes": ["The values leave out spin–orbit coupling, which takes the crystal's gap from 1.89 to 1.73 eV, and can move both band edges.", "The remaining notes are on the crystal's structure and ground state.", "The ground state's band edges weren't searched for again with spin–orbit coupling, so its gap with that may be too wide."]}, "run_times": {"this_property": ["The learned potential PET-OMat, first guess at the structure, which DFT may not use (20 atoms): 10 s on 4 vCPUs (Intel Xeon).", "The learned potential PET-OMat, screening and relaxations of candidate slabs, 3 runs (at most 128 atoms): from 82 s (1 face) to 9.3 min (13 faces) on 16 vCPUs (AMD EPYC), summing to 13 min.", "r²SCAN+rVV10 relaxation in a fixed cell (60 atoms, 2 k-points, cell with vacuum, 7 steps): 6 s on one H100 GPU.", "r²SCAN+rVV10 relaxation in a fixed cell (40 atoms, 4 k-points, cell with vacuum, 9 steps): 3.2 min on 4 vCPUs (Intel Xeon 6975P-C).", "r²SCAN+rVV10 single point (60 atoms, 3 k-points, cell with vacuum): 4 s on one H100 GPU.", "r²SCAN+rVV10 single point, 4 runs: from 23 s (20 atoms, 18 k-points) to 2.6 min (40 atoms, 6 k-points, cell with vacuum) on 4 vCPUs (Intel Xeon), summing to 4.1 min.", "r²SCAN+rVV10 relaxation in a fixed cell, 4 runs (cell with vacuum): from 65 s (40 atoms, 4 k-points, 8 steps) to 2.2 min (100 atoms, 2 k-points, 7 steps) on 16 vCPUs (AMD EPYC), summing to 6.8 min.", "r²SCAN+rVV10 single point, 7 runs (cell with vacuum): from 22 s (40 atoms, 4 k-points) to 65 s (60 atoms, 6 k-points) on 16 vCPUs (AMD EPYC), summing to 5.0 min.", "r²SCAN+rVV10 single point with band energies, 4 runs: from 9 s (20 atoms, 18 k-points, bands at 1 k-point) to 3.3 min (100 atoms, 3 k-points, bands at 10 k-points, cell with vacuum) on 16 vCPUs (AMD EPYC), summing to 9.3 min.", "r²SCAN+rVV10 single point with band energies (20 atoms, 8 k-points, bands at 1 k-point): 23 s on 4 vCPUs (AMD EPYC).", "HSE06 single point with band energies (20 atoms, 12 k-points, bands at 4 k-points): 45 s on 32 vCPUs (AMD EPYC).", "HSE06 single point, 3 runs (cell with vacuum): from 2.7 min (40 atoms, 4 k-points) to 4.7 min (60 atoms, 2 k-points) on 16 vCPUs (AMD EPYC), summing to 10 min.", "Together these used 13 vCPU-hours and 10 s of an H100.", "These runs were for 3 cuts of its faces together."]}}